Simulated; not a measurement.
{"material": "amorphous SiO₂/largely crystalline HfO₂ with an oxide layer of 50% Hg and 50% Sc", "family": "dipole layers between amorphous silica and largely crystalline hafnia", "design": {"dopant": "Sc", "codopant": "Hg", "share": 50}, "added_cations_1e14_per_cm2": {"Hg": 3.63, "Sc": 3.63}, "method": "Learned potentials made this structure. NEP89 quenched the two films, and PET-MAD relaxed them, and then, with every mass set to 25 u, melted the middle of the stack at 5000 K, held it at 3200 K for 4.5 ps, cooled it to 1400 K in 9 ps and then to 100 K, and relaxed it. r²SCAN at 500 eV (PAW, Γ point, dipole correction) then relaxed it for up to 12 steps, towards 0.12 eV/Å. Atoms tagged 0 stayed where the potentials put them, and those tagged 2 moved as one body. The undoped stacks' and crystalline oxides' values were calculated beforehand in the DFT code, with the same PAW files. A threshold shift is the vacuum step of a blank, which is the same stack with a layer of HfO₂, less this stack's.", "check_against_measurements": "This method missed its check: for six elements, differences between mean shifts were 0.32 V off, where 0.25 was allowed and predicting no change gives 0.44. That supports a large change's direction, and not its size. The other quantities are unchecked. No measured shift was compared for Hg. Measured with Sc alone, in other stacks: −0.05 V for a whole film of its oxide, with fixed charge taken out (Adachi et al., ECS Transactions 11(4), 157, 2007).", "limits": "There is no silicon channel, gate metal or fixed charge, and the layer was put at the interface by hand. The potentials have no explicit long-range electrostatics. PET-MAD's energies favour large dipoles more than r²SCAN's do, so it probably exaggerates differences between layers. The slab's free faces can set its gap. The melt's height is fixed by an assumed volume for each oxide, which the added thickness mostly repeats.", "note": "This is one small glass. Its step scatters from glass to glass by 0.6 to 1.2 V, depending on the layer, so only the mean of many is a prediction. A state's shares are as the DFT code divides it among the atoms, and another division would give other shares.", "zero_of_the_shifts": "The blank only adds HfO₂ to HfO₂, which should shift nothing, yet its vacuum step lies 0.26 ± 0.05 V from that of the stack with no layer, for an unknown cause. So the zero of these shifts is unsure by about that much, and those from the blank were mostly more negative than the measured ones.", "r2SCAN": {"vacuum_step_hafnia_less_silica_eV": -1.432, "slab_gap_eV": 0.326, "highest_filled_state_shares": {"Si": 0.03, "O": 0.92, "Hf": 0.0, "Sc": 0.01, "Hg": 0.04}, "lowest_empty_state_shares": {"Si": 0.01, "O": 0.76, "Hf": 0.02, "Sc": 0.01, "Hg": 0.2}, "threshold_shift_V": -0.59, "largest_force_left_eV_per_angstrom": 0.273, "dopants": {"Hg": {"effective_coordination_number": 1.9, "oxygen_bond_angstrom": 2.053, "share_of_its_oxygens_on_Si": 0.5, "share_of_its_oxygens_on_Hf": 0.25}, "Sc": {"effective_coordination_number": 4.73, "oxygen_bond_angstrom": 2.073, "share_of_its_oxygens_on_Si": 0.67, "share_of_its_oxygens_on_Hf": 0.5}}, "Si_O_Si_bridges": 40, "oxygens_on_one_Si": 16, "O_O_bonds": 0}, "structure_from_the_learned_potentials": {"cell_angstrom": [10.5, 10.5, 29.0], "elements": "Si O Si O Si O Si Si O O O Si O Si O O O Si O O O O Si O Si O O O O Si O O O O O O Si Si Si Si Si O O O O O Si O O O O O O O O O Si O O O Si Si O O O Si O Si O O Si Si O O Hf Hf O O Hf O Hf O O O O Hf Hf O Hf O Hf O O Hf O O O O O Hf O Hf O O O O Hf O O O O Hf O O Hf O O Hf Hf O O Hf O Hf Hf O Hf O O O Hf O O O Hf O O O O O O Hf Hf O Sc O O O Sc Hg Hg Sc O O Sc O Hg O O Hg O O", "tags": "010100001111110111111101100110010010111010000111100000100001010011010010121221122121122112221112211121211111221211112211122212121221221222121222111111111111111111", "positions_angstrom": [[3.743, 9.258, 7.322], [3.398, 2.643, 10.901], [0.996, 9.025, 6.48], [4.745, 0.471, 10.128], [5.669, 6.847, 7.488], [3.729, 0.395, 7.535], [1.188, 6.043, 6.161], [9.689, 3.949, 5.929], [5.944, 8.038, 16.043], [0.332, 8.221, 13.907], [7.516, 4.387, 12.288], [8.745, 1.43, 9.391], [1.705, 7.053, 9.979], [1.328, 5.765, 10.903], [6.398, 7.084, 8.913], [3.85, 6.798, 15.024], [4.374, 3.58, 13.132], [5.515, 6.604, 15.29], [0.415, 4.758, 9.972], [1.177, 9.517, 10.549], [6.265, 6.439, 13.779], [1.891, 4.824, 16.973], [3.985, 4.706, 6.282], [9.304, 0.397, 10.461], [7.265, 2.321, 16.255], [5.349, 4.508, 5.356], [6.988, 3.467, 7.19], [8.564, 2.807, 10.257], [8.687, 9.101, 15.186], [10.188, 5.199, 8.595], [9.614, 4.097, 7.557], [0.453, 0.46, 12.621], [8.946, 6.193, 8.879], [3.477, 3.138, 6.52], [0.385, 6.347, 12.047], [4.702, 2.614, 8.602], [3.04, 3.586, 12.213], [7.506, 5.964, 12.783], [4.708, 2.075, 10.156], [4.295, 1.884, 7.218], [7.278, 3.608, 10.871], [2.595, 9.152, 6.172], [4.532, 5.652, 7.532], [8.241, 4.316, 5.224], [0.747, 9.041, 8.091], [2.642, 5.06, 11.522], [10.444, 6.647, 13.564], [7.493, 6.757, 11.307], [8.84, 6.341, 13.607], [8.18, 1.117, 6.186], [0.695, 7.567, 5.814], [9.844, 1.242, 8.195], [0.072, 10.287, 5.992], [0.232, 5.026, 5.343], [9.321, 8.905, 11.872], [2.716, 5.594, 5.757], [6.854, 4.629, 6.038], [5.634, 1.477, 6.405], [7.288, 1.22, 8.596], [6.037, 2.584, 10.981], [9.772, 1.103, 6.544], [10.369, 10.08, 11.429], [5.046, 8.304, 6.985], [3.22, 8.6, 8.715], [6.935, 4.74, 9.774], [7.514, 6.246, 9.742], [6.85, 6.189, 6.548], [1.679, 8.537, 9.35], [0.929, 5.877, 7.772], [10.278, 2.436, 5.745], [10.297, 9.01, 15.249], [7.044, 1.832, 7.1], [7.014, 6.549, 18.078], [3.087, 3.031, 21.763], [5.408, 1.158, 18.299], [1.838, 6.523, 23.35], [5.942, 4.778, 23.774], [4.475, 6.526, 18.206], [2.929, 9.888, 19.624], [0.692, 4.774, 23.776], [1.839, 3.025, 23.35], [8.487, 1.267, 16.367], [8.336, 3.025, 21.764], [1.808, 4.898, 19.783], [0.486, 10.447, 15.52], [9.75, 8.273, 22.246], [7.088, 3.026, 23.35], [4.445, 3.046, 18.16], [3.038, 3.175, 19.632], [0.694, 8.274, 23.77], [4.501, 8.277, 22.245], [5.616, 10.027, 21.96], [1.483, 2.564, 18.579], [5.709, 4.871, 18.19], [9.564, 3.021, 18.064], [0.694, 1.276, 23.773], [8.336, 6.529, 21.763], [9.391, 1.251, 20.146], [0.641, 2.365, 15.83], [5.72, 8.182, 18.34], [3.135, 4.779, 23.722], [8.306, 6.468, 19.609], [0.364, 6.522, 21.96], [6.298, 0.154, 13.913], [4.321, 8.277, 20.084], [1.743, 8.285, 20.099], [8.198, 10.044, 19.569], [9.519, 8.3, 20.106], [0.366, 3.026, 21.959], [3.085, 10.025, 21.762], [9.493, 9.906, 18.05], [9.751, 4.774, 22.247], [4.326, 4.815, 20.083], [7.011, 3.126, 17.68], [0.036, 1.222, 17.29], [1.44, 10.285, 18.366], [8.386, 1.279, 23.721], [1.837, 10.024, 23.347], [0.389, 8.377, 18.483], [2.046, 7.217, 17.959], [3.944, 1.261, 20.035], [9.751, 1.276, 22.246], [5.943, 1.276, 23.775], [7.087, 6.526, 23.349], [8.228, 2.958, 19.59], [3.136, 8.276, 23.72], [3.002, 6.604, 19.616], [3.135, 1.278, 23.715], [7.072, 4.686, 19.735], [8.382, 4.777, 23.718], [4.501, 4.777, 22.246], [5.643, 5.271, 16.174], [8.386, 8.276, 23.722], [8.335, 10.027, 21.764], [0.405, 4.503, 18.398], [5.615, 3.026, 21.961], [3.086, 6.526, 21.763], [5.944, 8.279, 23.772], [5.904, 1.275, 16.307], [0.362, 10.025, 21.96], [6.824, 9.929, 17.905], [4.503, 1.276, 22.244], [7.089, 10.026, 23.351], [5.615, 6.528, 21.958], [5.3, 2.118, 14.173], [0.799, 5.809, 14.617], [9.931, 6.377, 18.356], [6.866, 1.3, 19.667], [1.935, 6.583, 16.019], [3.687, 8.077, 13.363], [7.75, 9.818, 12.754], [7.054, 9.926, 15.802], [4.329, 9.938, 18.153], [9.557, 4.629, 20.14], [1.31, 1.472, 14.145], [1.767, 3.033, 13.005], [2.796, 3.321, 15.875], [7.052, 8.289, 19.857], [0.379, 8.035, 16.413], [4.062, 9.736, 11.532], [6.942, 3.051, 14.884], [3.395, 1.635, 14.841]]}, "structure_after_r2SCAN": {"cell_angstrom": [10.5, 10.5, 29.0], "elements": "Si O Si O Si O Si Si O O O Si O Si O O O Si O O O O Si O Si O O O O Si O O O O O O Si Si Si Si Si O O O O O Si O O O O O O O O O Si O O O Si Si O O O Si O Si O O Si Si O O Hf Hf O O Hf O Hf O O O O Hf Hf O Hf O Hf O O Hf O O O O O Hf O Hf O O O O Hf O O O O Hf O O Hf O O Hf Hf O O Hf O Hf Hf O Hf O O O Hf O O O Hf O O O O O O Hf Hf O Sc O O O Sc Hg Hg Sc O O Sc O Hg O O Hg O O", "tags": "010100001111110111111101100110010010111010000111100000100001010011010010121221122121122112221112211121211111221211112211122212121221221222121222111111111111111111", "positions_angstrom": [[3.743, 9.258, 7.322], [3.514, 2.537, 11.011], [0.996, 9.025, 6.48], [4.882, 0.439, 10.076], [5.669, 6.847, 7.488], [3.729, 0.395, 7.535], [1.188, 6.043, 6.161], [9.689, 3.949, 5.929], [5.914, 7.758, 15.785], [0.392, 8.068, 13.699], [7.64, 4.294, 12.232], [8.74, 1.359, 9.368], [1.749, 6.982, 9.979], [1.342, 5.657, 10.84], [6.398, 7.084, 8.913], [3.828, 6.542, 14.71], [4.103, 3.492, 13.44], [5.464, 6.336, 15.043], [0.47, 4.644, 9.895], [1.161, 9.43, 10.517], [6.227, 6.259, 13.57], [2.158, 4.398, 16.554], [3.985, 4.706, 6.282], [9.161, 0.18, 10.35], [7.321, 2.035, 15.934], [5.349, 4.508, 5.356], [6.988, 3.467, 7.19], [8.625, 2.706, 10.278], [8.766, 8.8, 15.034], [10.188, 5.199, 8.595], [9.614, 4.097, 7.557], [0.169, 0.228, 12.519], [8.946, 6.193, 8.879], [3.477, 3.138, 6.52], [0.288, 6.14, 11.926], [4.702, 2.614, 8.602], [2.928, 3.451, 12.235], [7.546, 5.855, 12.69], [4.781, 2.028, 10.14], [4.295, 1.884, 7.218], [7.349, 3.541, 10.829], [2.595, 9.152, 6.172], [4.532, 5.652, 7.532], [8.241, 4.316, 5.224], [0.747, 9.041, 8.091], [2.619, 4.934, 11.545], [10.428, 6.506, 13.438], [7.478, 6.675, 11.26], [8.822, 6.27, 13.577], [8.18, 1.117, 6.186], [0.695, 7.567, 5.814], [9.844, 1.242, 8.195], [0.072, 10.287, 5.992], [0.232, 5.026, 5.343], [9.308, 8.57, 11.594], [2.716, 5.594, 5.757], [6.854, 4.629, 6.038], [5.634, 1.477, 6.405], [7.288, 1.22, 8.596], [6.065, 2.569, 11.025], [9.772, 1.103, 6.544], [10.25, 9.851, 11.26], [5.046, 8.304, 6.985], [3.22, 8.6, 8.715], [6.988, 4.667, 9.727], [7.51, 6.2, 9.698], [6.85, 6.189, 6.548], [1.684, 8.467, 9.322], [0.929, 5.877, 7.772], [10.278, 2.436, 5.745], [10.372, 8.834, 15.056], [7.044, 1.832, 7.1], [6.876, 6.224, 17.774], [3.172, 2.704, 21.379], [5.439, 0.847, 17.972], [1.924, 6.196, 22.966], [6.027, 4.451, 23.389], [4.326, 6.27, 17.739], [2.991, 9.58, 19.279], [0.777, 4.447, 23.392], [1.924, 2.698, 22.966], [8.542, 1.008, 16.134], [8.422, 2.698, 21.38], [1.849, 4.488, 19.524], [0.463, 10.318, 15.357], [9.836, 7.946, 21.861], [7.174, 2.699, 22.966], [4.42, 2.687, 17.723], [3.061, 2.819, 19.261], [0.779, 7.947, 23.386], [4.586, 7.95, 21.861], [5.701, 9.7, 21.576], [1.477, 2.201, 18.308], [5.67, 4.553, 17.848], [9.641, 2.868, 17.664], [0.779, 0.949, 23.388], [8.421, 6.202, 21.379], [9.514, 0.954, 19.603], [0.963, 2.124, 15.668], [5.679, 7.884, 18.002], [3.22, 4.452, 23.338], [8.227, 6.167, 19.267], [0.45, 6.195, 21.576], [6.309, -0.194, 13.63], [4.36, 7.942, 19.706], [1.836, 7.907, 19.584], [8.207, 9.741, 19.22], [9.55, 7.979, 19.759], [0.452, 2.699, 21.575], [3.17, 9.698, 21.378], [9.515, 9.562, 17.714], [9.836, 4.447, 21.862], [4.381, 4.497, 19.642], [7.012, 2.867, 17.318], [0.076, 0.935, 17.288], [1.422, 10.0, 18.144], [8.471, 0.952, 23.337], [1.923, 9.697, 22.963], [0.354, 8.013, 18.186], [1.645, 6.296, 17.754], [4.037, 0.938, 19.651], [9.837, 0.949, 21.862], [6.028, 0.949, 23.391], [7.172, 6.2, 22.964], [8.302, 2.7, 19.193], [3.221, 7.949, 23.336], [3.024, 6.202, 19.276], [3.22, 0.951, 23.331], [7.092, 4.359, 19.377], [8.468, 4.45, 23.334], [4.586, 4.45, 21.862], [5.598, 4.952, 15.838], [8.472, 7.949, 23.338], [8.42, 9.7, 21.38], [0.445, 4.405, 18.097], [5.7, 2.699, 21.577], [3.171, 6.199, 21.379], [6.029, 7.952, 23.388], [5.93, 0.993, 15.938], [0.448, 9.698, 21.576], [6.808, 9.64, 17.582], [4.588, 0.949, 21.86], [7.174, 9.699, 22.967], [5.7, 6.201, 21.574], [5.404, 1.671, 13.917], [0.782, 5.611, 14.456], [9.711, 6.122, 17.913], [6.933, 1.024, 19.297], [2.035, 6.293, 15.748], [3.729, 7.718, 12.957], [7.712, 9.398, 12.483], [7.083, 9.596, 15.531], [4.311, 9.642, 17.761], [9.624, 4.368, 19.75], [1.274, 1.09, 13.847], [1.618, 2.801, 12.866], [2.815, 2.936, 15.337], [7.075, 7.992, 19.491], [0.675, 7.912, 16.152], [4.174, 9.464, 11.231], [7.005, 2.676, 14.506], [3.38, 1.168, 14.389]]}, "run_times": ["melt and quench of 2 cells with the learned potential PET-MAD, 64 runs (162 atoms): 2,800 to 8,957 s each on 4 vCPUs (AMD EPYC, Intel Xeon).", "r²SCAN relaxation, 122 runs (162 atoms): 133 to 1,452 s each on 16 vCPUs (AMD EPYC, Intel Xeon).", "HSE06 single point, 2 runs (162 atoms): 422 to 810 s each on 16 vCPUs (AMD EPYC, Intel Xeon)."]}